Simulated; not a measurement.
{"step": "SiFI* → SiF* + I*", "face": "Ti₅Si₃(0001)", "about": "Part of a network of reactions for the thermal atomic layer deposition of Ti5Si3 on itself. The slab was cut from the crystal at rev-vdW-DF2's lattice (a = 7.444, c = 5.105 Å), and is 7.7 Å thick, with its lowest 53% of atoms held and Si and Ti outermost. In rev-vdW-DF2 it had the lowest surface energy of 13 endings of 3 low-index faces that aren't polar, each in its smallest cell, at chemical potentials midway between those of the film's equilibria with its two neighbouring solids. It's a magnet in rev-vdW-DF2, with up to 0.3 μB on an atom, and the learned potentials that proposed its structures take no spin. In rev-vdW-DF2's tests of this slab with Cl, CO and an adatom, a finer k-mesh than the energies' moved an energy of adsorption by up to 0.005 eV (0.2%), and more held layers by 0.08 eV (3.8%), where the percentages are of those energies' mean size. The moments lie in the slab's held underside, and the calculated crystal has none. They vary by a few μB a cell with the method and the k-mesh, at little cost in energy. r²SCAN+rVV10 would make the clean slab a stronger magnet, and 10 meV an atom lower than without spin, but that state isn't used.", "method": "Plane-wave PAW DFT in our DFT code. rev-vdW-DF2 made the structures and vibrations, from starts that learned potentials proposed, and r²SCAN+rVV10, optB88-vdW and RPBE are single points on those structures. optB88-vdW is close kin to rev-vdW-DF2, so their agreement shows little, and RPBE has no dispersion, so it binds large fragments too weakly. A star marks what is adsorbed. Each fragment is alone in its cell on a clean face, where a film that grows is crowded and rough. Energies are electronic, with no zero-point energy unless they say so. The slab is Ti54Si36, with its lowest 48 atoms held, in a cell of 1.44 nm² by 22.5 Å, with a dipole correction. Its k-mesh is 2×2 shifted for structures and 3×3 shifted for energies, which are extrapolated from a Gaussian smearing of 0.2 eV. Each energy had a search for lower electronic states. rev-vdW-DF2's also tested for a magnet, and the other methods have spin only where it found one. Wavenumbers are with the slab held still, so by the reduced mass the stretch of a bond to one of its atoms is too low, by up to about half where that atom is much the lighter. Reactants and products are each at their lowest found, and apart, from runs that aren't among those timed here. Atoms count as bonded within 1.22 times the sum of their covalent radii plus 0.1 Å, and hollows of different stacking aren't told apart.", "search": "The learned potential PET-MAD began 18 scans and 40 guesses with the bonds half made, and refined the lowest, which it also tried at 24 other places. Another learned potential climbed from 32 copies of the lowest tops. A second search began from a low pose of SiFI* that DFT had relaxed, and DFT also tried pulling that apart. DFT tried 3 of the lowest paths, and a lower one may exist. Moves between sites and conformers are taken to be faster than the step. One calculator jumped between all these structures, which is the likely cause of any warning on its trajectory's energy.", "known_errors": ["Against 15 barriers of small molecules on Ru, Rh, Ir and NiAl, derived from measurements (three are those of functionals that match molecular beams, one of them RPBE), the mean absolute error was 0.41 eV (46% of the mean size) in rev-vdW-DF2, 0.50 (55%) in r²SCAN+rVV10, 0.35 (39%) in optB88-vdW and 0.16 (18%) in RPBE. On average rev-vdW-DF2 put the 7 from the gas 0.56 eV (77%) too low, the 5 splittings on the surface 0.29 eV (31%) too low and the 3 recombinations 0.28 eV (22%) too high. In rev-vdW-DF2, 29 differences between them of over 0.2 eV (0.87 on average) were 58% off, and 86% had the right sign. So rev-vdW-DF2 missed our pass mark (0.2 eV and 25%, with differences under 50% off and 85% right in sign). RPBE met it. Trends between faces are barely tested. No measured case had a halogen, a precursor or a large ligand, or was on Mo or a silicide.", "A random 162 steps were searched again on PET-MAD alone, about three times as hard and from another seed. In rev-vdW-DF2 its top was over 0.1 eV lower (about 14% of a typical barrier) in 24, and that much higher in 11. Only 10 of the lower ones were converged saddles that lead to the products, and those were at most 0.5 eV lower.", "As a test of the program alone, VASP made r²SCAN+rVV10 single points on the same structures for 1099 steps of smaller fragments without spin. Its barriers differed from our DFT code's by a mean 0.004 eV (0.6% of their mean size), and by at most 0.03."], "outcome": "On the lowest proposed path DFT found no saddle, and its start relaxed straight to the products. The top is no stationary point: DFT relaxed it with its reacting coordinates held where PET-MAD's path was highest, and with springs on any other bond within the adsorbate that was about to part.", "top_above_the_reactants_eV": {"rev-vdW-DF2": 0.69, "r²SCAN+rVV10": 0.77, "optB88-vdW": 0.68, "RPBE": 0.71, "range": "0.09 eV, 13% of their mean size (0.09 eV without RPBE)"}, "reaction_energy_eV": {"rev-vdW-DF2": -0.9, "r²SCAN+rVV10": -0.97, "optB88-vdW": -0.85, "RPBE": -0.87, "range": "0.12 eV, 13% of their mean size (0.12 eV without RPBE)", "signs": "agree"}, "rates": {"about": "By transition-state theory, at kT/h over the highest in free energy of the top and the two sides, with no tunnelling, diffusion or count of equivalent paths. Where two fragments meet, a constant is per site, and is to be multiplied by both coverages. The adsorbate's atoms vibrate harmonically on a rigid slab, with imaginary modes and those under 50 cm⁻¹ raised to that, which understates the entropy of what is loosely bound.", "°C": [200, 300, 400], "forward": {"rev-vdW-DF2_zero_point_change_to_the_top_eV": -0.01, "rev-vdW-DF2_prefactor_over_the_top_at_300_°C_per_s": "3.9e+12", "log10_rate_constant_per_s": {"rev-vdW-DF2": [5.4, 6.6, 7.5], "r²SCAN+rVV10": [4.5, 5.9, 6.9], "optB88-vdW": [5.5, 6.7, 7.6], "RPBE": [5.2, 6.5, 7.4], "range": [1.0, 0.8, 0.7], "range_without_RPBE": [1.0, 0.8, 0.7]}}, "backward": {"rev-vdW-DF2_zero_point_change_to_the_top_eV": -0.02, "rev-vdW-DF2_prefactor_over_the_top_at_300_°C_per_s": "2.3e+12", "log10_rate_constant_per_s": {"rev-vdW-DF2": [-4.4, -1.5, 0.6], "r²SCAN+rVV10": [-6.1, -2.8, -0.6], "optB88-vdW": [-3.8, -1.0, 1.0], "RPBE": [-4.3, -1.3, 0.7], "range": [2.3, 1.8, 1.6], "range_without_RPBE": [2.3, 1.8, 1.6]}}}, "in_rev-vdW-DF2": {"apart": {"SiFI*": "F to 1 Ti; Si to 3 Ti; I to 1 Ti", "SiF*": "Si to 1 Si and 3 Ti", "I*": "I to 3 Ti"}, "along_the_path": {"top": {"eV_against_the_top_on_the_structures_mesh": 0.0, "parting_Si2–I3_Å": 3.01, "bonded": "F to 1 Ti; Si to 1 Si and 2 Ti; I to 1 Ti"}, "after": {"eV_against_the_top_on_the_structures_mesh": -1.53, "parting_Si2–I3_Å": 7.43, "bonded": "F to 1 Ti; Si to 3 Ti; I to 3 Ti"}}, "at_the_top": {"bonds_to_the_slab_Å": {"F1–Ti(s)": [2.14], "Si2–Ti(s)": [2.5, 2.7], "Si2–Si(s)": [2.5], "I3–Ti(s)": [2.79]}, "own_bonds_Å": {"F1–Si2": 1.74, "Si2–I3": 3.01}, "bader_charge_e": -0.89, "bader_charges_e": {"F1": -0.86, "Si2": 0.4, "I3": -0.43}, "work_function_eV": {"clean": 4.54, "with_it": 4.74}, "d_band_centre_of_the_bonded_atoms_when_clean_eV": 0.95, "moment_of_the_cell_μB": {"clean": 2.07, "with_it": 0.09}, "largest_move_of_a_slab_atom_Å": 0.31, "wavenumbers_cm-1": "32 38 81 119 151 185 241 253 580", "structure_Å": "F1 0.00 0.00 2.07; Si2 1.06 1.35 1.81; I3 3.44 -0.30 2.65; Ti(s) -0.35 -0.01 -0.04; Ti(s) 1.21 2.82 -0.21; Si(s) 2.18 0.46 -0.24; Ti(s) 4.40 -0.84 0.08"}}, "notes": ["Another path has a saddle in rev-vdW-DF2, at +0.14 eV from this top."], "doubts": ["Some of these results are doubtful; see the notes after them."], "notes_on_the_results": {"doubts": ["SiFI* has no spin in r²SCAN+rVV10, which would make the slab a stronger magnet. Its energy includes rev-vdW-DF2's change with spin less the clean slab's, of -0.01 eV.", "SiFI* had the program's warning on its electronic state: unconfirmed state.", "SiF* has no spin in r²SCAN+rVV10, which would make the slab a stronger magnet. Its energy includes rev-vdW-DF2's change with spin less the clean slab's, of -0.02 eV.", "SiF* had the program's warning on its electronic state: unconfirmed state.", "I* has no spin in r²SCAN+rVV10, which would make the slab a stronger magnet. Its energy includes rev-vdW-DF2's change with spin less the clean slab's, of -0.03 eV.", "I* had the program's warning on its electronic state: unconfirmed state.", "The top has no spin in r²SCAN+rVV10, which would make the slab a stronger magnet. Its energy includes rev-vdW-DF2's change with spin less the clean slab's, of -0.02 eV.", "The top had the program's warning on its electronic state: unconfirmed state."]}, "run_times": ["a search for a fragment's poses with the learned potential PET-MAD (93 atoms): 436 s on 16 vCPUs (AMD EPYC).", "a search for a step's saddles with the learned potential PET-MAD, 2 runs (93 atoms): 1,033 to 1,436 s each on 16 vCPUs (Intel Xeon).", "rev-vdW-DF2 search for a saddle and its ends in our DFT code, with the learned potential PET-MAD choosing the steps, 4 runs (93 atoms): 1,171 to 9,048 s each on 16 vCPUs (AMD EPYC, Intel Xeon).", "rev-vdW-DF2 relaxation of a slab in our DFT code (90 atoms): 360 s on 16 vCPUs (AMD EPYC).", "rev-vdW-DF2 single point on a slab in our DFT code, with a search for lower electronic states, 5 runs (90 to 93 atoms): 161 to 2,087 s each on 16 vCPUs (AMD EPYC, Intel Xeon).", "r²SCAN+rVV10 single point on a slab in our DFT code, with a search for lower electronic states, 2 runs (90 to 93 atoms): 160 to 187 s each on 16 vCPUs (AMD EPYC).", "optB88-vdW single point on a slab in our DFT code, with a search for lower electronic states, 2 runs (90 to 93 atoms): 1,438 to 1,603 s each on 16 vCPUs (AMD EPYC, Intel Xeon).", "RPBE single point on a slab in our DFT code, with a search for lower electronic states, 2 runs (90 to 93 atoms): 677 to 799 s each on 16 vCPUs (AMD EPYC).", "searches for saddles and their ends with a learned potential, and not DFT (93 atoms): 26 s on one shared H100.", "rev-vdW-DF2 force constants of an adsorbate by finite differences in our DFT code (93 atoms): 2,681 s on 16 vCPUs (Intel Xeon)."]}